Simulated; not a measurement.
{"formula": "Mg2CoN2", "space_group": "C2/m", "property": "effective masses", "method": {"name": "r²SCAN without spin–orbit coupling or phonons, as the bare bands' conductivity masses, averaged over each edge's carriers at 300 K", "program": "The DFT code and BoltzTraP2 26.3.1", "known_error": "We have no test on magnets or on bands as narrow as its holes', whose masses depend strongly on the functional, and whose real carriers often hop as small polarons."}, "notes": ["A carrier's mass is the harmonic mean over directions.", "The distance to the next band is the least at one k-point, among the states within 0.1 eV of the edge.", "The moments are held in their order, which a real crystal may have lost at 300 K. Another order, even of nearly the same energy, can halve or double a heavy mass.", "The remaining notes are on the crystal's structure and ground state.", "r²SCAN can choose the wrong magnetic order, or give one to a crystal that really has none.", "r²SCAN puts the magnetic metals Cr, Fe and Co too low in energy beside many of their compounds, so this crystal's energy above the hull may be too high."], "caution": "Some of these results are doubtful; see the notes after them.", "structure": {"cell": {"a": 10.146, "b": 4.225, "c": 6.32, "beta": 119.68}, "sites": [["Mg", "4i", 0.0335, 0, 0.2444], ["Mg", "4i", 0.3275, 0, 0.9247], ["Co", "4i", 0.3648, 0, 0.3866], ["N", "4i", 0.1821, 0, 0.1037], ["N", "4i", 0.4735, 0, 0.7142]], "relaxed_in": "r²SCAN", "starting_structure": "a calculated one from the Materials Project"}, "values": {"electron_mass_mₑ": 2.9, "electron_masses_by_direction_mₑ": {"along a": 1.6, "along b": 3.5, "normal to the ab plane": 6.9}, "electron_density_of_states_mass_mₑ": 5.1, "effective_density_of_conduction_states_at_300_K_per_cm3": 2.9e+20, "distance_to_the_next_conduction_band_of_its_spin_eV": 0.11, "hole_mass_mₑ": 9.2, "hole_masses_by_direction_mₑ": {"at 3° from [10−1]": 5.3, "at 25° from the normal to the ab plane": 13, "along b": 16}, "hole_density_of_states_mass_mₑ": 14, "effective_density_of_valence_states_at_300_K_per_cm3": 1.3e+21, "distance_to_the_next_valence_band_of_its_spin_eV": 0.0}, "ground_state": {"method": "r²SCAN", "program": "dft", "energy_above_hull_meV_per_atom": 59, "magnetic_order": "antiferromagnetic"}, "notes_on_the_results": {"notes": ["The gap of these bands, 1.22 eV, is well under HSE06's, 2.22, but HSE06 can overstate the gaps of such compounds, so either may be the nearer.", "The magnetic cell is twice as large as the crystal's primitive cell. That folds the bands, so the next band can be the same one, brought from another wavevector.", "The remaining notes are on the crystal's structure and ground state.", "Another structure of this formula, one built by analogy with a form of Ca₂CoN₂, in space group Cmme, lies 25 meV per atom below the crystal.", "Without a U, the gap in r²SCAN of a compound with moments on an open d shell can be several times too narrow."]}, "run_times": {"this_property": ["r²SCAN single point with band energies, 6 runs (20 atoms, 180 k-points, spin-polarised): from 12 s (bands at 1 k-point) to 56 s (bands at 320 k-points) on 16 vCPUs (AMD EPYC), summing to 3.7 min.", "BoltzTraP2, band interpolation and Boltzmann transport (20 atoms, 20 bands, 592 irreducible k-points): 11 s on 4 vCPUs (Intel Xeon).", "Together these used 59 vCPU-minutes."]}}